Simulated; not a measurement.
{"material": "amorphous SiO₂/largely crystalline HfO₂ with an oxide layer of 50% Ga and 50% Ta", "family": "dipole layers between amorphous silica and largely crystalline hafnia", "design": {"dopant": "Ta", "codopant": "Ga", "share": 50}, "added_cations_1e14_per_cm2": {"Ga": 3.63, "Ta": 3.63}, "method": "Learned potentials made this structure. NEP89 quenched the two films, and PET-MAD relaxed them, and then, with every mass set to 25 u, melted the middle of the stack at 5000 K, held it at 3200 K for 4.5 ps, cooled it to 1400 K in 9 ps and then to 100 K, and relaxed it. r²SCAN at 500 eV (PAW, Γ point, dipole correction) then relaxed it for up to 12 steps, towards 0.12 eV/Å. Atoms tagged 0 stayed where the potentials put them, and those tagged 2 moved as one body. The undoped stacks' and crystalline oxides' values were calculated beforehand in the DFT code, with the same PAW files. A threshold shift is the vacuum step of a blank, which is the same stack with a layer of HfO₂, less this stack's.", "check_against_measurements": "This method missed its check: for six elements, differences between mean shifts were 0.32 V off, where 0.25 was allowed and predicting no change gives 0.44. That supports a large change's direction, and not its size. The other quantities are unchecked. No measured shift was compared for Ga.", "limits": "There is no silicon channel, gate metal or fixed charge, and the layer was put at the interface by hand. The potentials have no explicit long-range electrostatics. PET-MAD's energies favour large dipoles more than r²SCAN's do, so it probably exaggerates differences between layers. The slab's free faces can set its gap. The melt's height is fixed by an assumed volume for each oxide, which the added thickness mostly repeats.", "note": "This is one small glass. Its step scatters from glass to glass by 0.6 to 1.2 V, depending on the layer, so only the mean of many is a prediction. A state's shares are as the DFT code divides it among the atoms, and another division would give other shares.", "zero_of_the_shifts": "The blank only adds HfO₂ to HfO₂, which should shift nothing, yet its vacuum step lies 0.26 ± 0.05 V from that of the stack with no layer, for an unknown cause. So the zero of these shifts is unsure by about that much, and those from the blank were mostly more negative than the measured ones.", "threshold_shift_of_all_cells_V": {"mean": 0.022, "standard_error": 0.058, "cells": 127, "mean_from_the_stack_with_no_layer": 0.29}, "r2SCAN": {"vacuum_step_hafnia_less_silica_eV": -2.186, "slab_gap_eV": 3.201, "highest_filled_state_shares": {"O": 0.94, "Si": 0.03, "Hf": 0.0, "Ta": 0.01, "Ga": 0.02}, "lowest_empty_state_shares": {"O": 0.35, "Si": 0.0, "Hf": 0.12, "Ta": 0.52, "Ga": 0.0}, "threshold_shift_V": -0.2, "largest_force_left_eV_per_angstrom": 0.555, "dopants": {"Ga": {"effective_coordination_number": 3.88, "oxygen_bond_angstrom": 1.848, "share_of_its_oxygens_on_Si": 0.67, "share_of_its_oxygens_on_Hf": 0.13}, "Ta": {"effective_coordination_number": 4.89, "oxygen_bond_angstrom": 1.944, "share_of_its_oxygens_on_Si": 0.21, "share_of_its_oxygens_on_Hf": 0.53}}, "Si_O_Si_bridges": 41, "oxygens_on_one_Si": 14, "O_O_bonds": 0}, "structure_from_the_learned_potentials": {"cell_angstrom": [10.5, 10.5, 29.0], "elements": "O Si Si Si O O O Si O O O Si Si O Si O Si Si Si O Si O O Si O O O Si Si O O O O O Si O O Si O O Si O O O O Si O O Si O O O O Si O Si O O O Si Si O O Si O O O O O O O O Hf O O Hf O O O O Hf O O Hf Hf O Hf O O O Hf O Hf O O O O O Hf O Hf O O O Hf O O Hf O O Hf Hf O O Hf O O O O Hf Hf O O O O Hf O Hf O O Hf O O O Hf O O O Hf O Hf O O Hf O Ta O O Ta O O Ta O O O O Ga O Ta O Ga O O O O Ga O Ga", "tags": "111000111110010001101110010110011100010110000011001010110000011100100001212122111212211222111112212121112212111121222211221111222212112222221121111111111111111111111111", "positions_angstrom": [[5.815, 3.886, 11.795], [5.274, 4.965, 10.707], [6.47, 7.217, 9.136], [1.159, 3.825, 5.884], [6.919, 7.622, 5.9], [6.469, 1.469, 6.121], [10.174, 4.025, 9.761], [9.327, 3.359, 10.97], [10.259, 8.909, 12.422], [8.158, 10.015, 10.992], [6.795, 5.617, 13.395], [8.874, 3.632, 6.21], [10.361, 4.846, 8.385], [5.534, 1.711, 16.494], [3.841, 4.795, 5.688], [1.033, 4.197, 7.471], [7.846, 0.888, 6.799], [8.37, 0.787, 9.933], [3.29, 9.863, 10.104], [4.77, 3.497, 5.289], [8.215, 5.954, 12.699], [9.966, 0.896, 9.881], [2.062, 9.837, 13.342], [8.081, 8.376, 6.784], [1.217, 0.791, 8.121], [8.839, 4.696, 11.844], [1.856, 8.238, 7.302], [5.472, 1.69, 14.847], [0.582, 10.44, 9.289], [8.982, 2.022, 6.503], [10.392, 9.069, 8.753], [6.54, 0.512, 14.377], [6.036, 8.25, 10.27], [8.272, 7.31, 11.808], [2.26, 1.358, 7.018], [3.602, 4.779, 7.287], [3.718, 9.927, 8.511], [8.677, 8.89, 12.097], [2.317, 4.683, 5.096], [8.133, 2.317, 10.561], [5.7, 4.337, 13.369], [7.567, 8.204, 8.343], [1.594, 2.268, 5.869], [10.159, 4.002, 5.258], [4.715, 6.122, 5.366], [6.066, 3.047, 6.172], [4.45, 6.088, 11.602], [4.097, 0.32, 11.144], [0.318, 7.854, 7.777], [0.245, 6.421, 8.551], [1.724, 10.239, 10.362], [8.157, 9.908, 6.242], [8.517, 3.506, 14.242], [4.162, 3.597, 8.229], [10.35, 2.805, 12.135], [6.314, 9.403, 14.066], [7.372, 3.883, 5.648], [3.384, 2.216, 7.83], [7.768, 0.681, 8.384], [3.17, 9.232, 7.135], [5.41, 7.195, 6.376], [4.239, 4.146, 9.739], [6.528, 5.749, 9.976], [1.199, 8.489, 13.169], [5.585, 6.609, 7.891], [2.811, 0.039, 6.242], [3.342, 8.337, 10.525], [9.612, 7.793, 6.656], [8.996, 4.578, 7.532], [4.389, 8.449, 6.444], [5.712, 3.369, 7.744], [5.078, 8.999, 13.088], [4.21, 0.018, 23.476], [4.775, 6.986, 18.191], [5.682, 0.019, 22.091], [3.349, 0.028, 19.805], [2.917, 8.776, 23.848], [8.202, 7.017, 21.896], [7.832, 9.125, 13.501], [7.25, 7.005, 18.418], [0.616, 1.798, 18.708], [8.206, 3.518, 21.898], [7.031, 8.846, 20.267], [4.21, 3.518, 23.478], [6.794, 5.271, 22.382], [4.332, 8.705, 19.98], [0.591, 5.187, 18.384], [5.677, 7.02, 22.089], [0.111, 1.768, 23.899], [0.11, 8.77, 23.901], [8.051, 9.945, 16.175], [10.285, 7.119, 18.527], [8.432, 3.472, 19.731], [9.11, 8.313, 16.219], [1.797, 5.287, 20.218], [2.957, 0.019, 21.89], [5.358, 8.767, 23.904], [1.842, 8.698, 20.127], [9.462, 3.518, 23.479], [9.907, 0.123, 18.16], [1.544, 5.273, 22.377], [1.817, 1.884, 20.329], [9.574, 1.784, 20.07], [6.064, 3.102, 14.364], [1.547, 1.77, 22.375], [0.426, 7.022, 22.086], [9.58, 5.144, 19.845], [6.797, 1.768, 22.384], [4.634, 3.63, 18.22], [2.294, 6.297, 17.966], [5.865, 8.671, 18.626], [8.669, 7.036, 19.816], [5.682, 3.52, 22.092], [4.948, 0.07, 18.435], [1.546, 8.771, 22.374], [0.431, 0.02, 22.085], [0.109, 5.27, 23.901], [5.355, 5.27, 23.904], [9.573, 8.886, 20.073], [3.162, 3.615, 19.792], [9.46, 7.019, 23.478], [8.208, 0.012, 21.898], [4.403, 5.303, 20.053], [0.787, 7.938, 14.68], [7.385, 10.024, 18.023], [8.45, 0.012, 19.756], [2.955, 3.521, 21.894], [9.465, 0.016, 23.478], [8.168, 5.271, 23.852], [8.171, 1.771, 23.853], [0.607, 9.012, 18.545], [2.915, 5.275, 23.848], [1.94, 0.268, 18.433], [1.81, 3.451, 18.296], [6.796, 8.769, 22.382], [2.95, 7.028, 21.892], [0.43, 3.521, 22.086], [2.918, 1.772, 23.847], [4.207, 7.021, 23.477], [5.359, 1.768, 23.904], [3.226, 6.948, 19.683], [4.32, 1.885, 19.9], [8.168, 8.768, 23.854], [5.897, 5.322, 18.628], [9.39, 5.972, 13.889], [5.644, 1.976, 18.387], [7.072, 5.149, 20.241], [1.483, 4.806, 13.407], [8.866, 3.289, 16.04], [0.168, 3.285, 15.342], [1.913, 8.698, 17.064], [10.346, 4.05, 13.59], [3.279, 6.804, 15.011], [4.234, 4.712, 13.817], [7.087, 3.444, 18.166], [8.441, 1.458, 16.209], [9.253, 6.554, 15.75], [6.382, 8.892, 15.615], [1.856, 7.144, 16.057], [2.04, 7.288, 12.516], [3.611, 0.085, 12.885], [4.088, 1.252, 14.178], [8.303, 5.12, 16.444], [9.809, 3.356, 17.995], [6.977, 1.668, 19.97], [3.001, 5.922, 13.287], [0.416, 5.82, 16.335], [4.762, 7.899, 11.49]]}, "structure_after_r2SCAN": {"cell_angstrom": [10.5, 10.5, 29.0], "elements": "O Si Si Si O O O Si O O O Si Si O Si O Si Si Si O Si O O Si O O O Si Si O O O O O Si O O Si O O Si O O O O Si O O Si O O O O Si O Si O O O Si Si O O Si O O O O O O O O Hf O O Hf O O O O Hf O O Hf Hf O Hf O O O Hf O Hf O O O O O Hf O Hf O O O Hf O O Hf O O Hf Hf O O Hf O O O O Hf Hf O O O O Hf O Hf O O Hf O O O Hf O O O Hf O Hf O O Hf O Ta O O Ta O O Ta O O O O Ga O Ta O Ga O O O O Ga O Ga", "tags": "111000111110010001101110010110011100010110000011001010110000011100100001212122111212211222111112212121112212111121222211221111222212112222221121111111111111111111111111", "positions_angstrom": [[5.783, 3.921, 11.785], [5.22, 4.978, 10.684], [6.447, 7.245, 9.119], [1.159, 3.825, 5.884], [6.919, 7.622, 5.9], [6.469, 1.469, 6.121], [10.198, 4.039, 9.767], [9.245, 3.484, 10.949], [10.123, 8.975, 12.44], [8.046, 10.138, 11.025], [6.666, 5.769, 13.303], [8.874, 3.632, 6.21], [10.361, 4.846, 8.385], [5.025, 1.688, 16.177], [3.841, 4.795, 5.688], [1.033, 4.197, 7.471], [7.846, 0.888, 6.799], [8.34, 0.857, 9.925], [3.246, 9.836, 10.063], [4.77, 3.497, 5.289], [8.086, 6.064, 12.553], [9.939, 0.887, 9.907], [1.97, 9.849, 13.256], [8.081, 8.376, 6.784], [1.217, 0.791, 8.121], [8.657, 4.867, 11.625], [1.856, 8.238, 7.302], [5.2, 1.761, 14.584], [0.556, 10.453, 9.282], [8.982, 2.022, 6.503], [10.392, 9.069, 8.753], [6.193, 0.506, 14.197], [5.942, 8.293, 10.201], [8.094, 7.465, 11.73], [2.26, 1.358, 7.018], [3.602, 4.779, 7.287], [3.718, 9.927, 8.511], [8.55, 8.999, 12.096], [2.317, 4.683, 5.096], [8.109, 2.39, 10.518], [5.65, 4.429, 13.329], [7.567, 8.204, 8.343], [1.594, 2.268, 5.869], [10.159, 4.002, 5.258], [4.715, 6.122, 5.366], [6.066, 3.047, 6.172], [4.322, 6.084, 11.537], [4.112, 0.287, 11.047], [0.318, 7.854, 7.777], [0.245, 6.421, 8.551], [1.7, 10.262, 10.359], [8.157, 9.908, 6.242], [8.282, 3.83, 13.994], [4.162, 3.597, 8.229], [10.203, 2.98, 12.185], [6.116, 9.376, 14.005], [7.372, 3.883, 5.648], [3.384, 2.216, 7.83], [7.768, 0.681, 8.384], [3.17, 9.232, 7.135], [5.41, 7.195, 6.376], [4.212, 4.124, 9.743], [6.47, 5.794, 10.0], [1.079, 8.513, 13.122], [5.585, 6.609, 7.891], [2.811, 0.039, 6.242], [3.233, 8.315, 10.509], [9.612, 7.793, 6.656], [8.996, 4.578, 7.532], [4.389, 8.449, 6.444], [5.712, 3.369, 7.744], [4.935, 8.924, 13.018], [3.688, -0.002, 22.996], [4.314, 7.019, 17.649], [5.161, -0.0, 21.611], [2.716, -0.053, 19.303], [2.396, 8.756, 23.368], [7.681, 6.998, 21.417], [7.706, 9.201, 13.536], [6.794, 7.05, 18.032], [0.11, 1.737, 18.238], [7.684, 3.499, 21.418], [6.491, 8.934, 19.785], [3.688, 3.499, 22.999], [6.272, 5.252, 21.902], [3.827, 8.666, 19.496], [0.14, 5.038, 17.911], [5.156, 7.0, 21.609], [-0.411, 1.749, 23.419], [-0.411, 8.75, 23.421], [7.872, 10.129, 16.015], [10.004, 6.978, 18.209], [7.936, 3.449, 19.273], [9.105, 8.494, 16.212], [1.293, 5.25, 19.748], [2.435, 0.0, 21.41], [4.836, 8.748, 23.424], [1.272, 8.746, 19.711], [8.94, 3.499, 22.999], [9.29, 0.113, 17.622], [1.022, 5.254, 21.897], [1.292, 1.731, 19.845], [9.066, 1.736, 19.618], [6.002, 3.174, 14.368], [1.026, 1.751, 21.896], [-0.096, 7.002, 21.606], [9.12, 5.074, 19.439], [6.276, 1.749, 21.904], [4.278, 3.595, 17.887], [2.089, 5.758, 17.497], [5.37, 8.712, 18.115], [8.245, 6.933, 19.37], [5.16, 3.5, 21.612], [4.298, 0.022, 17.958], [1.025, 8.752, 21.894], [-0.091, 0.001, 21.605], [-0.413, 5.251, 23.421], [4.834, 5.25, 23.425], [9.064, 8.851, 19.487], [2.724, 3.652, 19.311], [8.938, 7.0, 22.998], [7.686, -0.007, 21.418], [3.908, 5.392, 19.573], [0.742, 8.072, 14.701], [6.759, 10.372, 17.657], [7.926, 0.007, 19.351], [2.433, 3.502, 21.414], [8.943, -0.003, 22.998], [7.647, 5.252, 23.372], [7.649, 1.752, 23.373], [0.014, 8.942, 17.978], [2.393, 5.255, 23.368], [1.311, 0.159, 17.847], [1.352, 3.309, 17.873], [6.274, 8.75, 21.902], [2.429, 7.009, 21.412], [-0.092, 3.502, 21.606], [2.397, 1.752, 23.367], [3.685, 7.001, 22.997], [4.837, 1.749, 23.424], [2.643, 7.01, 19.132], [3.76, 1.819, 19.449], [7.647, 8.749, 23.375], [5.378, 5.361, 18.162], [9.285, 6.169, 13.706], [5.166, 1.846, 18.041], [6.585, 5.106, 19.745], [1.444, 4.84, 13.532], [8.239, 3.451, 15.8], [-0.285, 3.298, 15.302], [1.92, 8.254, 17.314], [10.24, 4.199, 13.65], [3.261, 6.904, 14.801], [4.176, 4.762, 13.777], [6.738, 3.388, 17.56], [8.101, 1.55, 15.748], [9.136, 6.766, 15.532], [6.193, 8.893, 15.563], [1.841, 6.989, 15.891], [1.794, 7.255, 12.441], [3.449, 0.136, 12.711], [3.866, 1.516, 13.769], [8.16, 5.367, 16.278], [9.328, 3.327, 17.628], [6.46, 1.732, 19.61], [2.928, 5.944, 13.126], [0.219, 5.835, 15.938], [4.691, 7.898, 11.419]]}, "run_times": ["melt and quench of 2 cells with the learned potential PET-MAD, 64 runs (168 atoms): 1,980 to 5,431 s each on 4 vCPUs (AMD EPYC, Intel Xeon).", "r²SCAN relaxation, 128 runs (168 atoms): 87 to 1,129 s each on 16 vCPUs (AMD EPYC, Intel Xeon).", "HSE06 single point, 4 runs (168 atoms): 411 to 964 s each on 16 vCPUs (AMD EPYC, Intel Xeon)."]}